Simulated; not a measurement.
{"title": "On fluorinated β-Ga₂O₃(010), with 11.6 F per nm², AlCl₃ hands one Cl to one Ga atom, and leaves with one of the surface's halogen atoms", "sort": "barrier of a ligand exchange", "process": "A model of a step in thermal atomic layer etching. Materials and reagents are varied systematically, so this pair needn't be a known or workable etch.", "equation": "F* + AlCl₃ → Cl* + AlFCl₂", "notation": "A star marks what is bound to the surface. Each gas is the one written molecule, though some would condense or form dimers, as those of Al and Ga do strongly.", "surface": "fluorinated β-Ga₂O₃(010), with 11.6 F per nm². The reacting atom is one of the top Ga atoms, chosen for its bonds to F. It starts with 3 F and 2 O as neighbours, of which no F is terminal. Only paths that hand the ligand to that atom were searched.", "series": [{"series": "On fluorides and fluorinated surfaces, AlCl₃ hands one Cl to a metal atom, and leaves with one of the surface's halogen atoms", "what_changes": "the surface", "here": "fluorinated β-Ga₂O₃(010), with 11.6 F per nm²"}, {"series": "On fluorinated β-Ga₂O₃(010), with 11.6 F per nm², a reagent hands one Cl to one Ga atom, and leaves with one of the surface's halogen atoms", "what_changes": "the reagent", "here": "AlCl₃"}, {"series": "On fluorinated β-Ga₂O₃(010), with 11.6 F per nm², MCl₃ hands one Cl to one Ga atom, and leaves with one of the surface's halogen atoms", "what_changes": "the central atom M", "here": "Al"}, {"series": "On fluorinated β-Ga₂O₃(010), with 11.6 F per nm², a compound of Al hands one Cl to one Ga atom, and leaves with one of the surface's halogen atoms", "what_changes": "the ligands that stay", "here": "AlCl₃"}, {"series": "On fluorinated β-Ga₂O₃(010), with 11.6 F per nm², AlL₃ hands one L to one Ga atom, and leaves with one of the surface's halogen atoms", "what_changes": "the ligand L", "here": "Cl"}], "method": {"slab": "The slab was cut from the bulk crystal, with 6 planes, of which the lowest 2 are held. Some of the top layer's O were each exchanged for two F, at places that were sought with the learned potential PET-MAD and ranked in r²SCAN+rVV10. Its back has the same ending, which is held too. For this record DFT relaxed all but the 48 held atoms of the slab's 136 (Ga₄₈O₅₆F₃₂), in a periodic cell of 11.59 by 12.21 Å at 104° (1.37 nm²) that is 27.5 Å high.", "dft": "Plane-wave PAW DFT, with a cutoff of 570 eV (around which the plane waves fade out), the Γ point alone, Gaussian smearing of 0.02 eV and a dipole correction. Each gas is one molecule in a box, at the same cutoff. Structures were converged on r²SCAN+rVV10's own forces, to 0.03 eV/Å unless a doubt says otherwise, by our optimiser, in which a learned potential only chooses the next point. Each energy is then a single point with a search for lower electronic states, magnetic ones included. The values in HSE06-D3(BJ), rev-vdW-DF2, RPBE and ωB97M-V are such single points on r²SCAN+rVV10's structures, and not those methods' own minima or saddles. RPBE has no dispersion term, so can put a state that dispersion binds, as it does a large adsorbed molecule, far too high. The values on a finer k-mesh are single points on the same structures.", "search": "Paths were searched with the potential PET-MAD (PET-MAD-S 1.6, learned from r²SCAN without spin), with D3(BJ) added. From 48 choices of reacting atoms it relaxed 198 poses with the bonds half made, tried to climb from 38 of them to saddles, and drove the bonds from 20 other starts, and found 25 paths, repeats included. The choices were of these sorts: Al goes to a terminal F that isn't bonded to that Ga atom; Al goes to a bridging F of the same Ga atom; Al goes to a bridging F that isn't bonded to that Ga atom. 7 of the lowest paths were then tried in DFT. The record gives one that runs downhill from the gas if there is one, and otherwise the lowest, preferring those without side reactions. Each saddle has a negative curvature in DFT, and was followed down on both sides. A lower path, or another reaction altogether, may exist. Any barrier between the gas and the path's start wasn't searched for in DFT. Where a path's products lie above its saddle, it was ranked mostly by their energy in the potential. The potential also searched for deeper bound states, from about 30 starts in which the ligand had already passed.", "zero_point_terms": "They are harmonic, from the vibrations of 20 atoms at and around the reacting bonds, with all the others held.", "warnings": "The optimiser's points go through the program's interface for dynamics, which can warn of a trajectory's energy whenever the search jumps to an unrelated structure. A real change of electronic state at a given structure shows against its single point, and is then listed as a doubt."}, "known_errors": ["This sort missed our check against the temperatures at which chlorosilanes begin to exchange Cl for F on fluoride powders, which tests only an order. Over 14 cases, the path's highest point over the free reagent in r²SCAN+rVV10 put 16 of 22 like pairs (73%) in the measured order, where the mark was 75% and chance gives 50%. No other reagent or sort of surface was tested. Si(CH₃)₄, which doesn't react, lay above SiCl₄ on 5 of the 5 fluorides that have both values, where the mark was 5 of 6. No single step's measured barrier was found.", "A search with twice the effort and another seed led DFT to a highest saddle or a product over 0.1 eV lower in 8 of 28 repeated cases (by up to 1.19 eV), and to another sort of outcome in 3. On bare oxides alone, it found a lower one in 4 of 7. A finer k-mesh changed 14 cases' energies by 0.003 eV on average (0.4% of their mean size), and by at most 0.01.", "Molecules and crystals passed our check of the changes between like cases, against measured or tabulated enthalpies, which include the vibrations that these energies lack. r²SCAN+rVV10's mean errors, with their shares of the enthalpies' mean size, were 0.17 eV (5%) for 19 sublimations of halides, 0.10 eV (9%) for 13 gaseous dimers and adducts, 0.31 eV (33%) for 9 gas reactions that each exchange two to four F for Cl (half of it from InF₃ alone) and 0.33 eV (35%) for 4 reactions that form gaseous acetylacetonates. In the first two groups its values mostly lie above the enthalpies. On r²SCAN+rVV10's structures the four shares were 4, 8, 50 and 52% in HSE06-D3(BJ); 11, 10, 39 and 46% in rev-vdW-DF2; 43, 42, 41 and 53% in RPBE; 4, 5, 35 and 24% in ωB97M-V.", "Energies are electronic ones, extrapolated to no smearing, with no zero-point, thermal or entropy terms and no spin–orbit coupling. They hold for this slab and coverage, and the slab's size wasn't varied for this case."], "doubts": ["Some of these results are doubtful; see the notes after them."], "reacting_bonds": {"site_and_mechanism": "Al goes to a bridging F that isn't bonded to that Ga atom", "bonds_to_form": ["Cl140–Ga125", "Al137–F110"], "bonds_to_break": ["Al137–Cl140"], "bonds_free_to_break_or_stay": ["F110–Ga98", "F110–Ga126"]}, "outcome": "One saddle was found on the path. This path's largest rise is from the path's end to the products apart. Off this path, a larger rise is the leaving molecule's desorption (with any later settling of the surface), after the exchange, from the most strongly bound state that a separate search found.", "values": [{"quantity": "barrier", "definition": "The energy of the saddle less that of the adsorbed complex. The path itself starts 0.57 eV above the latter, and no barrier between those two was calculated.", "eV": {"r²SCAN+rVV10": 0.7, "HSE06-D3(BJ)": 0.69, "rev-vdW-DF2": 0.77, "RPBE": 1.03, "ωB97M-V": 0.73, "r²SCAN+rVV10 on a finer k-mesh": 0.7}, "agreement": "The slab's 4 methods with dispersion span 0.08 eV, or 11% of r²SCAN+rVV10's value.", "zero_point_term_to_add_eV": {"r²SCAN+rVV10": 0.0}}, {"quantity": "saddle's energy from the gas", "definition": "The energy of the saddle less that of the reactants apart. It's negative where the saddle lies below the gas's level.", "eV": {"r²SCAN+rVV10": -1.86, "HSE06-D3(BJ)": -1.79, "rev-vdW-DF2": -1.38, "RPBE": -0.03, "ωB97M-V": -1.74, "r²SCAN+rVV10 on a finer k-mesh": -1.85}, "agreement": "The slab's 4 methods with dispersion agree on the sign, and span 0.48 eV, or 26% of r²SCAN+rVV10's value.", "zero_point_term_to_add_eV": {"r²SCAN+rVV10": 0.05}}, {"quantity": "reverse barrier", "definition": "The energy of the saddle less that of the path's end.", "eV": {"r²SCAN+rVV10": 0.85, "HSE06-D3(BJ)": 0.8, "rev-vdW-DF2": 0.78, "RPBE": 0.66, "ωB97M-V": 0.84, "r²SCAN+rVV10 on a finer k-mesh": 0.85}, "agreement": "The slab's 4 methods with dispersion span 0.07 eV, or 8% of r²SCAN+rVV10's value.", "zero_point_term_to_add_eV": {"r²SCAN+rVV10": -0.01}}, {"quantity": "largest rise", "definition": "Each method's own largest rise from one state to a later one, between the reactants and the products, among the path's states that it calculated. In r²SCAN+rVV10 it's from the path's end to the products apart.", "eV": {"r²SCAN+rVV10": 2.09, "HSE06-D3(BJ)": 1.9, "rev-vdW-DF2": 1.53, "RPBE": 1.03, "ωB97M-V": 1.97, "r²SCAN+rVV10 on a finer k-mesh": 2.08}, "agreement": "The slab's 4 methods with dispersion span 0.56 eV, or 27% of r²SCAN+rVV10's value.", "zero_point_term_to_add_eV": {"r²SCAN+rVV10": -0.05}}, {"quantity": "adsorption energy", "definition": "The energy of the adsorbed complex less that of the reactants apart. It's negative where the gas binds. That state is a chemically bound adduct, with Al137–F134 formed. Only places near the reacting sites were searched.", "eV": {"r²SCAN+rVV10": -2.55, "HSE06-D3(BJ)": -2.47, "rev-vdW-DF2": -2.15, "RPBE": -1.06, "ωB97M-V": -2.47, "r²SCAN+rVV10 on a finer k-mesh": -2.55}, "agreement": "The slab's 4 methods with dispersion agree on the sign, and span 0.40 eV, or 16% of r²SCAN+rVV10's value. RPBE, without dispersion, has the same sign as r²SCAN+rVV10.", "zero_point_term_to_add_eV": {"r²SCAN+rVV10": 0.04}}, {"quantity": "reaction energy", "definition": "The energy of the products apart less that of the reactants apart. It's negative where the step releases energy. The surface after was relaxed from this path's end, and may not be in its lowest form.", "eV": {"r²SCAN+rVV10": -0.62, "HSE06-D3(BJ)": -0.69, "rev-vdW-DF2": -0.63, "RPBE": -0.43, "ωB97M-V": -0.61, "r²SCAN+rVV10 on a finer k-mesh": -0.62}, "agreement": "The slab's 4 methods with dispersion agree on the sign, and span 0.08 eV, or 13% of r²SCAN+rVV10's value. RPBE, without dispersion, has the same sign as r²SCAN+rVV10.", "zero_point_term_to_add_eV": {"r²SCAN+rVV10": 0.01}}, {"quantity": "reaction energy before anything leaves", "definition": "The energy of the path's end less that of the reactants apart.", "eV": {"r²SCAN+rVV10": -2.71, "HSE06-D3(BJ)": -2.59, "rev-vdW-DF2": -2.16, "RPBE": -0.69, "ωB97M-V": -2.58, "r²SCAN+rVV10 on a finer k-mesh": -2.7}, "agreement": "The slab's 4 methods with dispersion agree on the sign, and span 0.55 eV, or 20% of r²SCAN+rVV10's value. RPBE, without dispersion, has the same sign as r²SCAN+rVV10.", "zero_point_term_to_add_eV": {"r²SCAN+rVV10": 0.06}}, {"quantity": "desorption energy of what leaves", "definition": "The energy of the products apart less that of the path's end. It includes the surface's relaxation afterwards, and no barrier to it was searched for.", "eV": {"r²SCAN+rVV10": 2.09, "HSE06-D3(BJ)": 1.9, "rev-vdW-DF2": 1.53, "RPBE": 0.26, "ωB97M-V": 1.97, "r²SCAN+rVV10 on a finer k-mesh": 2.08}, "agreement": "The slab's 4 methods with dispersion agree on the sign, and span 0.56 eV, or 27% of r²SCAN+rVV10's value. RPBE, without dispersion, has the same sign as r²SCAN+rVV10.", "zero_point_term_to_add_eV": {"r²SCAN+rVV10": -0.05}}, {"quantity": "energy of the deepest bound state that a separate search found", "definition": "From the reactants apart. The potential proposed it, and DFT relaxed it. The way into it wasn't calculated. In it the exchange is done, and the molecule that is to leave is still adsorbed. It has the bonds F110–Ga125 2.06, F110–Al137 1.71, Ga118–Cl139 2.48, Ga125–Cl140 2.48, Ga126–Cl140 2.24, F134–Al137 1.73, Al137–Cl138 2.05 and Al137–Cl139 2.18 Å.", "eV": {"r²SCAN+rVV10": -3.21, "HSE06-D3(BJ)": -3.14, "rev-vdW-DF2": -2.75, "RPBE": -1.54, "ωB97M-V": -3.12, "r²SCAN+rVV10 on a finer k-mesh": -3.21}, "agreement": "The slab's 4 methods with dispersion agree on the sign, and span 0.46 eV, or 14% of r²SCAN+rVV10's value. RPBE, without dispersion, has the same sign as r²SCAN+rVV10."}, {"quantity": "rise from that state", "definition": "The energy of the leaving gas and the surface after the step, less that state's. It is the leaving molecule's desorption (with any later settling of the surface), after the exchange, from the most strongly bound state that a separate search found. It matters only if the molecule reaches that state. The other values count from the path's own states.", "eV": {"r²SCAN+rVV10": 2.59, "HSE06-D3(BJ)": 2.45, "rev-vdW-DF2": 2.13, "RPBE": 1.11, "ωB97M-V": 2.51, "r²SCAN+rVV10 on a finer k-mesh": 2.59}, "agreement": "The slab's 4 methods with dispersion span 0.46 eV, or 18% of r²SCAN+rVV10's value."}], "rate_constants": {"about": "log₁₀ of rates in s⁻¹ over one saddle at one site, by harmonic transition-state theory. Each takes its method's energies, and r²SCAN+rVV10's quantum vibrations of the atoms that the zero-point terms cover, with those under 50 cm⁻¹ raised to that. The spread is that of the methods with dispersion. It isn't the whole error, since tunnelling, other paths, anharmonic motion and the other atoms' entropy are left out. None is given where a barrier is too low for the theory, or from a molecule that the method binds by under 3kT. They haven't been checked against measurements, and aren't rates of growth or etching.", "tables": [{"of": "From the adsorbed complex over the saddle. The molecule can desorb instead, so this doesn't rank gases by how readily they react. The products lie above this saddle, so the whole step can be far slower.", "rates": [{"celsius": 150, "log10_per_second": {"r²SCAN+rVV10": 4.3, "HSE06-D3(BJ)": 4.4, "rev-vdW-DF2": 3.4, "RPBE": 0.4, "ωB97M-V": 3.9}, "spread_in_decades": 1.0}, {"celsius": 250, "log10_per_second": {"r²SCAN+rVV10": 5.9, "HSE06-D3(BJ)": 6.0, "rev-vdW-DF2": 5.2, "RPBE": 2.8, "ωB97M-V": 5.6}, "spread_in_decades": 0.8}, {"celsius": 350, "log10_per_second": {"r²SCAN+rVV10": 7.0, "HSE06-D3(BJ)": 7.1, "rev-vdW-DF2": 6.4, "RPBE": 4.4, "ωB97M-V": 6.8}, "spread_in_decades": 0.7}]}, {"of": "Backwards from the path's end over the saddle. The molecule can desorb instead, so this doesn't rank gases by how readily they react.", "rates": [{"celsius": 150, "log10_per_second": {"r²SCAN+rVV10": 3.0, "HSE06-D3(BJ)": 3.5, "rev-vdW-DF2": 3.8, "RPBE": 5.2, "ωB97M-V": 3.1}, "spread_in_decades": 0.8}, {"celsius": 250, "log10_per_second": {"r²SCAN+rVV10": 4.9, "HSE06-D3(BJ)": 5.4, "rev-vdW-DF2": 5.6, "RPBE": 6.7, "ωB97M-V": 5.0}, "spread_in_decades": 0.7}, {"celsius": 350, "log10_per_second": {"r²SCAN+rVV10": 6.2, "HSE06-D3(BJ)": 6.6, "rev-vdW-DF2": 6.8, "RPBE": 7.8, "ωB97M-V": 6.3}, "spread_in_decades": 0.6}]}]}, "states": {"about": "All of these are r²SCAN+rVV10's, unless a key names another method. An atom's number is its place in the cell, and a bonded neighbour is any atom within about 1.3 times the sum of the covalent radii, which at a saddle can be a mere contact. Energies count from the surface before the step, with any arriving gas far away. An imaginary wavenumber is from DFT's curvature along a direction that the optimiser's model gave, so its size is a lower limit. A slab's gap and edges are those of the whole thin slab at its k-points, surface states and underside included, so they aren't the material's own. Where a molecule has no bound empty level, its LUMO is a state of its box. The dipole is the whole cell's, and is positive where its positive end is on top.", "in_order": [{"state": "the surface before the step", "is": "a minimum", "lengths_Å": {"F110–Ga98": 2.01, "F110–Ga126": 1.93}, "bonded_neighbours_Å": {"Ga98": "O102 1.90, O114 1.93, O86 1.96, O107 2.00, O74 2.08, F110 2.01", "F110": "Ga126 1.93, Ga98 2.01", "Ga125": "O102 1.85, O116 1.87, F109 1.93, F131 1.94, F129 1.98", "Ga126": "O101 1.85, O115 1.87, F110 1.93, F132 1.94, F129 1.97"}, "bader_charges_e": {"Ga98": 2.06, "F110": -0.78, "Ga125": 2.11, "Ga126": 2.11}, "gap_eV": {"r²SCAN+rVV10": 3.34, "HSE06-D3(BJ)": 4.58}, "band_edges_from_the_vacuum_eV": {"r²SCAN+rVV10": {"highest_filled": -8.92, "lowest_empty": -5.59}, "HSE06-D3(BJ)": {"highest_filled": -9.83, "lowest_empty": -5.24}}, "dipole_e_Å": 0.0}, {"state": "the arriving gas", "is": "a molecule of AlCl₃", "lengths_Å": {"Al137–Cl140": 2.07}, "bonded_neighbours_Å": {"Al137": "Cl139 2.07, Cl140 2.07, Cl138 2.07", "Cl140": "Al137 2.07"}, "bader_charges_e": {"Al137": 2.44, "Cl140": -0.81}, "homo_lumo_gap_eV": {"r²SCAN+rVV10": 6.51, "HSE06-D3(BJ)": 7.14}}, {"state": "the adsorbed complex", "is": "a minimum off the path, the lowest that was found with the gas whole, which may lie at another site", "energy_eV": -2.55, "lengths_Å": {"Al137–Cl140": 2.19, "Al137–F134": 1.74, "Cl138–Ga125": 2.48}, "bonded_neighbours_Å": {"Ga125": "O116 1.89, O102 1.90, F109 1.95, F131 1.99, F129 2.08, Cl138 2.48", "F134": "Al137 1.74, Ga118 1.99", "Al137": "F134 1.74, Cl139 2.06, Cl138 2.18, Cl140 2.19", "Cl138": "Al137 2.18, Ga125 2.48", "Cl140": "Al137 2.19, Ga118 2.48"}, "bader_charges_e": {"Ga125": 2.07, "F134": -0.85, "Al137": 2.51, "Cl138": -0.72, "Cl140": -0.72, "sum over the atoms from the gas": 0.26}, "gap_eV": {"r²SCAN+rVV10": 3.36, "HSE06-D3(BJ)": 4.56}, "dipole_e_Å": 0.25, "other_bonds_since_the_reactants": "Ga118–Cl140, Ga125–Cl138 and F134–Al137 formed"}, {"state": "the path's start", "is": "a minimum", "energy_eV": -1.98, "lengths_Å": {"Cl140–Ga125": 2.27, "Al137–F110": 3.43, "Al137–Cl140": 2.29, "F110–Ga98": 1.99, "F110–Ga126": 1.95}, "other_bonds_since_the_reactants": "F129–Al137 formed, and Ga125–F129 parted"}, {"state": "the saddle", "is": "a saddle", "energy_eV": -1.86, "lengths_Å": {"Cl140–Ga125": 2.23, "Al137–F110": 2.29, "Al137–Cl140": 2.39, "F110–Ga98": 2.15, "F110–Ga126": 2.02}, "angles_deg": {"Al137–Cl140–Ga125": 118, "Cl140–Al137–F110": 79, "Ga98–F110–Al137": 128, "Ga126–F110–Al137": 92}, "imaginary_wavenumber_per_cm": 88, "bonded_neighbours_Å": {"Ga98": "O102 1.90, O114 1.91, O86 1.95, O107 1.99, O74 2.04, F110 2.15", "F110": "Ga126 2.02, Ga98 2.15, Al137 2.29", "Ga125": "O116 1.82, O102 1.86, F109 2.00, F131 2.03, Cl140 2.23", "Ga126": "O115 1.80, O101 1.87, F132 1.89, F129 1.91, F110 2.02", "Al137": "F129 1.74, F110 2.29, Cl138 2.09, Cl139 2.17, Cl140 2.39", "Cl140": "Ga125 2.23, Al137 2.39"}, "bader_charges_e": {"Ga98": 2.05, "F110": -0.83, "Ga125": 1.99, "Ga126": 2.08, "Al137": 2.52, "Cl140": -0.64}, "gap_eV": {"r²SCAN+rVV10": 2.87, "HSE06-D3(BJ)": 3.86}, "dipole_e_Å": -0.15, "other_bonds_since_the_reactants": "Ga120–Cl139 and F129–Al137 formed, and Ga125–F129 parted"}, {"state": "the path's end", "is": "a minimum", "energy_eV": -2.71, "lengths_Å": {"Cl140–Ga125": 2.2, "Al137–F110": 1.95, "Al137–Cl140": 3.51, "F110–Ga98": 2.57, "F110–Ga126": 2.08}, "bonded_neighbours_Å": {"Ga98": "O114 1.89, O102 1.90, O86 1.95, O107 1.98, O74 1.99", "F110": "Al137 1.95, Ga126 2.08", "Ga125": "O116 1.84, O102 1.88, F131 1.99, F109 2.03, Cl140 2.20", "Ga126": "O115 1.88, O101 1.88, F129 1.90, F132 1.91, F110 2.08, Cl140 2.63", "Al137": "F133 1.78, F129 1.78, F110 1.95, Cl138 2.11, Cl139 2.25", "Cl140": "Ga125 2.20, Ga126 2.63"}, "bader_charges_e": {"Ga98": 2.02, "F110": -0.86, "Ga125": 1.99, "Ga126": 2.07, "Al137": 2.57, "Cl140": -0.55}, "gap_eV": {"r²SCAN+rVV10": 2.26, "HSE06-D3(BJ)": 3.26}, "dipole_e_Å": -0.27, "other_bonds_since_the_reactants": "Ga120–Cl139, Ga126–Cl140, F129–Al137 and F133–Al137 formed, and Ga125–F129 parted"}, {"state": "the surface after the step", "is": "a minimum", "lengths_Å": {"Cl140–Ga125": 2.35}, "bonded_neighbours_Å": {"Ga98": "O102 1.91, O114 1.93, O86 1.95, O107 2.01, O74 2.09, F129 1.99", "Ga125": "O116 1.84, O102 1.86, F109 1.96, F131 1.97, Cl140 2.35", "Ga126": "O115 1.84, O101 1.86, F129 1.96, F132 1.97, Cl140 2.35", "Cl140": "Ga125 2.35, Ga126 2.35"}, "bader_charges_e": {"Ga98": 2.06, "Ga125": 2.01, "Ga126": 2.01, "Cl140": -0.52}, "gap_eV": {"r²SCAN+rVV10": 3.37, "HSE06-D3(BJ)": 4.62}, "band_edges_from_the_vacuum_eV": {"r²SCAN+rVV10": {"highest_filled": -8.89, "lowest_empty": -5.52}, "HSE06-D3(BJ)": {"highest_filled": -9.79, "lowest_empty": -5.17}}, "dipole_e_Å": 0.03, "other_bonds_since_the_reactants": "Ga98–F129 and Ga126–Cl140 formed, and Ga125–F129 parted"}, {"state": "the leaving gas", "is": "a molecule of AlCl₂F", "lengths_Å": {"Al137–F110": 1.63}, "bonded_neighbours_Å": {"F110": "Al137 1.63", "Al137": "F110 1.63, Cl138 2.06, Cl139 2.06"}, "bader_charges_e": {"F110": -0.87, "Al137": 2.5}, "homo_lumo_gap_eV": {"r²SCAN+rVV10": 6.72, "HSE06-D3(BJ)": 7.36}}]}, "structures": {"about": "Positions in Å of the reacting groups and the atoms that hold them, with the vacuum along +z. The minima and saddles are r²SCAN+rVV10's. The slab is periodic in its plane, so two bonded atoms may be printed a cell apart.", "the path's start": "O74 0.09 9.80 11.99; O86 2.69 9.96 12.12; Ga98 1.41 10.00 13.60; O101 4.39 11.80 13.74; O102 1.36 11.91 13.74; O107 1.27 7.99 13.55; F109 2.78 13.90 14.80; F110 2.94 9.91 14.88; O114 -0.04 9.76 14.82; O115 5.97 9.64 14.88; O116 -0.19 14.05 14.87; Ga120 -0.28 7.92 14.89; Ga125 1.14 12.89 15.33; Ga126 4.63 10.78 15.29; F129 4.00 10.54 17.06; F131 -0.29 11.89 16.26; F132 5.93 11.86 16.25; F133 4.73 7.75 16.38; Al137 2.70 10.79 18.19; Cl138 3.45 11.20 20.07; Cl139 1.19 9.39 17.88; Cl140 2.16 12.85 17.35", "the saddle": "O74 0.08 9.80 11.98; O86 2.69 9.96 12.14; Ga98 1.35 9.99 13.56; O101 4.36 11.78 13.75; O102 1.34 11.89 13.69; O107 1.29 8.01 13.53; F109 2.76 13.89 14.82; F110 2.86 9.99 15.09; O114 -0.05 9.80 14.85; O115 5.98 9.64 14.87; O116 -0.17 14.03 14.86; Ga120 -0.23 7.93 14.99; Ga125 1.12 12.83 15.28; Ga126 4.69 10.81 15.31; F129 4.26 10.12 17.05; F131 -0.40 11.91 16.27; F132 5.90 11.90 16.28; F133 4.74 7.65 16.36; Al137 2.58 9.78 17.36; Cl138 2.38 9.84 19.43; Cl139 1.55 7.96 16.80; Cl140 2.28 12.14 17.07", "the path's end": "O74 0.05 9.80 11.96; O86 2.67 9.95 12.15; Ga98 1.28 9.98 13.52; O101 4.32 11.77 13.81; O102 1.38 11.86 13.69; O107 1.26 8.00 13.50; F109 2.73 14.04 14.70; F110 3.06 9.57 15.32; O114 -0.05 9.77 14.84; O115 5.92 9.67 14.90; O116 -0.11 14.02 14.86; Ga120 -0.25 7.90 15.03; Ga125 1.22 12.83 15.30; Ga126 4.63 10.92 15.46; F129 4.48 10.06 17.14; F131 -0.23 11.89 16.28; F132 6.02 11.91 16.32; F133 4.49 7.63 16.29; Al137 3.31 8.72 17.06; Cl138 3.30 8.42 19.14; Cl139 1.31 7.73 16.81; Cl140 2.71 12.16 16.77", "the deeper bound state": "O74 3.00 -2.06 11.99; O86 5.61 -1.92 12.09; Ga98 4.36 -1.87 13.59; O101 7.30 -0.03 13.67; O102 4.33 0.04 13.74; O107 4.17 -3.90 13.52; F109 5.73 2.07 14.87; F110 4.15 1.94 17.21; O114 2.92 -2.11 14.85; O115 8.79 -2.15 14.87; O116 2.86 2.17 14.82; Ga118 2.98 4.03 14.85; Ga125 4.19 0.99 15.39; Ga126 7.44 -0.97 15.27; F129 5.94 -2.19 14.72; F131 2.75 0.01 16.28; F132 8.89 -0.04 16.28; F134 4.46 4.25 16.17; Al137 3.81 3.57 17.63; Cl138 4.49 4.17 19.47; Cl139 1.77 4.04 17.02; Cl140 5.91 -0.21 16.72"}, "notes_on_the_results": {"doubts": ["The path's start lies 0.57 eV above the adsorbed complex. No path up to it was converged, so a higher saddle may lie there."]}, "run_times": ["search for a molecule's low forms with the learned potential OrbMol-v2, 2 runs (4 atoms): 10 to 14 s each on 8 vCPUs (AMD EPYC).", "search for the step's paths with the learned potential PET-MAD and D3(BJ) (140 atoms): 3,277 s on 16 vCPUs (AMD EPYC).", "r²SCAN+rVV10 relaxation, with the learned potential PET-MAD choosing the steps, 12 runs (136 to 140 atoms): 41 to 447 s each on 16 vCPUs (AMD EPYC, Intel Xeon).", "r²SCAN+rVV10 single point, with a search for lower electronic states, 19 runs (136 to 140 atoms): 69 to 381 s each on 16 vCPUs (AMD EPYC, Intel Xeon).", "r²SCAN+rVV10 relaxation of a molecule in the DFT code, with the learned potential PET-MAD choosing the steps, 3 runs (4 atoms): 24 to 50 s each on 8 vCPUs (Intel Xeon).", "r²SCAN+rVV10 single point of a molecule in the DFT code, with a search for lower electronic states, 9 runs (4 atoms): 20 to 114 s each on 8 vCPUs (AMD EPYC, Intel Xeon).", "r²SCAN+rVV10 search for saddles and their ends in the DFT code, with the learned potential PET-MAD choosing the steps (140 atoms): 1,226 s on 16 vCPUs (AMD EPYC).", "rev-vdW-DF2 single point of a molecule in the DFT code, with a search for lower electronic states, 4 runs (4 atoms): 22 to 43 s each on 8 vCPUs (AMD EPYC, Intel Xeon).", "RPBE single point of a molecule in the DFT code, with a search for lower electronic states, 4 runs (4 atoms): 10 to 30 s each on 8 vCPUs (AMD EPYC, Intel Xeon).", "HSE06-D3(BJ) single point of a molecule in the DFT code, with a search for lower electronic states, 4 runs (4 atoms): 23 to 109 s each on 8 vCPUs (AMD EPYC, Intel Xeon).", "ωB97M-V single point of a molecule in the DFT code, with a search for lower electronic states, 4 runs (4 atoms): 54 to 186 s each on 8 vCPUs (AMD EPYC, Intel Xeon).", "rev-vdW-DF2 single point, with a search for lower electronic states, 4 runs (136 to 140 atoms): 44 to 89 s each on 16 vCPUs (AMD EPYC).", "RPBE single point, with a search for lower electronic states, 4 runs (136 to 140 atoms): 32 to 56 s each on 16 vCPUs (AMD EPYC).", "HSE06-D3(BJ) single point, with a search for lower electronic states, 2 runs (136 atoms): 14 to 18 s each on one H200.", "ωB97M-V single point, with a search for lower electronic states, 3 runs (136 to 140 atoms): 32 to 41 s each on one H100.", "rev-vdW-DF2 single points on 4 structures in the DFT code, with a search for lower electronic states (140 atoms): 381 s on 16 vCPUs (Intel Xeon).", "RPBE single points on 4 structures in the DFT code, with a search for lower electronic states (140 atoms): 305 s on 16 vCPUs (AMD EPYC).", "HSE06-D3(BJ) single points on 4 structures in the DFT code, with a search for lower electronic states (140 atoms): 65 s on one H100.", "ωB97M-V single points on 4 structures in the DFT code, with a search for lower electronic states (140 atoms): 128 s on one H100.", "r²SCAN+rVV10 single points on 4 structures in the DFT code, with a search for lower electronic states (140 atoms): 947 s on 16 vCPUs (AMD EPYC).", "r²SCAN+rVV10 force constants by finite differences in the DFT code, 5 runs (136 to 140 atoms): 1,203 to 2,752 s each on 16 vCPUs (AMD EPYC, Intel Xeon, Intel Xeon 6975P-C).", "r²SCAN+rVV10 force constants by finite differences in the DFT code, 2 runs (4 atoms): 130 to 134 s each on 8 vCPUs (Intel Xeon).", "search for bound states with the learned potential PET-MAD and D3(BJ) (140 atoms): 260 s on 16 vCPUs (Intel Xeon).", "HSE06-D3(BJ) single point, with a search for lower electronic states, 2 runs (136 to 140 atoms): 16 to 24 s each on one H100.", "ωB97M-V single point, with a search for lower electronic states (136 atoms): 46 s on one H200.", "search for low forms with the learned potential PET-MAD and D3(BJ) (136 atoms): 863 s on 16 vCPUs (Intel Xeon).", "r²SCAN+rVV10 relaxation of a molecule in the DFT code, with the learned potential OrbMol-v2 choosing the steps, 2 runs (4 atoms): 14 to 15 s each on 16 vCPUs (AMD EPYC)."]}